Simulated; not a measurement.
{"formula": "TlAuCl2", "space_group": "R-3m", "property": "spin–orbit splittings at the band edges", "method": {"name": "r²SCAN with spin–orbit coupling", "program": "dft", "known_error": "In our tests on 11 semiconductors with no atom heavier than tellurium, r²SCAN's split-off energies were typically 5% under the measured ones (in Carrier and Wei, arXiv:cond-mat/0403409), while its gaps are usually too narrow, and its spin splittings have had only one test against measurement (Sakano et al., arXiv:1205.3005)."}, "notes": ["The bands, and so the gap, were made self-consistent with spin–orbit coupling, with no atom moved.", "The crystal has an inversion, which with time reversal keeps every level twofold, so no band's spins are split.", "Coordinates of k are in the reciprocal axes of the conventional cell.", "The remaining notes are on the crystal's structure and ground state.", "In our tests on compounds of Rh, Ir, Pd, Pt or Au with oxygen or a halogen, the gap in r²SCAN+rVV10 was typically 30 to 50% narrower than HSE06's, which may itself be too wide.", "With spin–orbit coupling a gap in r²SCAN+rVV10 is usually too narrow, so it needn't be nearer the real one than the gap without."], "caution": "The crystal's structure or ground state is in some doubt; see the notes after the results.", "structure": {"cell": {"a": 4.123, "c": 25.678}, "sites": [["Tl", "3a", 0, 0, 0], ["Au", "3b", 0, 0, 0.5], ["Cl", "6c", 0, 0, 0.4115]], "relaxed_in": "r²SCAN+rVV10", "starting_structure": "a calculated one from the Alexandria database"}, "values": {"r²SCAN_gap_without_the_coupling_eV": 2.58, "r²SCAN_gap_with_the_coupling_eV": 2.26, "valence_top_at": "zone-boundary point k = (0, 0.5, 1)", "conduction_bottom_at": "zone-boundary point k = (0.5, 0, 0.5)", "valence_spin_splitting_meV": 0, "valence_spin_splitting_coefficient_α_eV_Å": 0, "conduction_spin_splitting_meV": 0, "conduction_spin_splitting_coefficient_α_eV_Å": 0}, "ground_state": {"method": "r²SCAN+rVV10", "program": "dft", "energy_above_hull_meV_per_atom": 168, "magnetic_order": "none"}, "notes_on_the_results": {"notes": ["Without the coupling, neither edge is a threefold level that lies clear of the other bands, so no split-off energy is given.", "The remaining notes are on the crystal's structure and ground state.", "The crystal's relaxation moved far from the starting structure."]}, "run_times": {"this_property": ["r²SCAN single point, 2 runs (4 atoms): 5 s (100 k-points) and 8 s (392 k-points) on 4 vCPUs (Intel Xeon).", "r²SCAN single point with band energies, 4 runs (4 atoms, 100 k-points): from 4 s (bands at 15 k-points) to 8 s (bands at 51 k-points) on 4 vCPUs (Intel Xeon), summing to 24 s.", "r²SCAN+SOC single point with band energies (4 atoms, 100 k-points, with a search for the band edges over many further k-points): 5 s on 16 vCPUs (AMD EPYC).", "Together these used 3.8 vCPU-minutes."]}}